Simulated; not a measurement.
{"formula": "VRh2Pt", "space_group": "P4/mmm", "property": "magnetic moments under pressure", "method": {"name": "r²SCAN, from cells of slightly less and more volume with the shape and atoms relaxed, at 0 K", "program": "dft", "known_error": "In our tests of r²SCAN on three strongly magnetic metals, the net moment's fall with pressure was within 12% of the measured one in two of them, but three times too small in YFe₂, and in 29 crystals whose d ln m/d ln V was 1 or more, another meta-GGA found no magnetic order in half, and typically differed by a factor of two in the rest."}, "notes": ["The values leave out spin–orbit coupling.", "The remaining notes are on the crystal's structure and ground state.", "r²SCAN can give a metal moments that are too large, or that the real one lacks, and can choose the wrong order."], "structure": {"cell": {"a": 3.834, "c": 3.771}, "sites": [["V", "1a", 0, 0, 0], ["Rh", "2e", 0, 0.5, 0.5], ["Pt", "1c", 0.5, 0.5, 0]], "relaxed_in": "r²SCAN", "starting_structure": "a calculated one from the Alexandria database"}, "values": {"log_moment_slope_with_log_volume": 4.93, "hydrostatic_bulk_modulus_GPa": 266}, "ground_state": {"method": "r²SCAN", "program": "dft", "energy_above_hull_meV_per_atom": 0, "magnetic_order": "antiferromagnetic"}, "notes_on_the_results": {"notes": ["With 2% less and more volume (steps of 0.02 in ln V), and the shape and atoms relaxed, in the same magnetic order, the pressure changes by +5.60 and −5.03 GPa, which is a bulk modulus of 266 GPa. Each 1% of volume changes a by 0.35% and c by 0.31%.", "The integral of the spin density's size, which is 0.29 μB per atom, changes by −9.57% when squeezed and by +10.14% when stretched, so d ln m/d ln V is 4.93."]}, "run_times": {"this_property": ["r²SCAN relaxation in a fixed cell, 5 runs (8 atoms, 9×9×9 k-mesh, spin-polarised, 1 step): 14 to 23 s each on 16 vCPUs (Intel Xeon), summing to 87 s."]}}